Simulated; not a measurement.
{"film": "amorphous In–Ga–Zn oxide (In:Ga:Zn = 4:1:1)", "defect": "an oxygen vacancy", "method": "Plane-wave PAW DFT in VASP 6.6.1, with the potentials In_d, Ga_d_GW, Zn, O and H, at 450 eV, in a periodic amorphous cell of about 72 metal atoms, made self-consistent at the one k-point (¼, ¼, ¼). Each run begins with a rough one in PBEsol, which in a charged cell gives a BRMIX warning, as it starts from neutral atoms. Every run is a single point at a structure that r²SCAN relaxed in our DFT code, in a cell that a learned potential had quenched. A defect's structure is a minimum from a search about one site. It needn't be the lowest there, nor its charge the stable one. The cell has one defect for about 100 O, and a uniform background cancels any charge. Its O are matched to the perfect film's by the least movement, which also names any vacant site, and a distance from the defect is from the nearest of that site and its H. r²SCAN and LAK are meta-GGAs, and HSE06 is a screened hybrid. A shift is a core electron's binding energy, as XPS sees it, less its element's mean in the perfect cell. An initial-state shift has no hole, and is that of the depth of r²SCAN's 1s level, for the metals too. A shift with the hole comes from the cost in total energy of taking an electron from one atom's O 1s, In 3d, Ga 2p or Zn 2p shell and out of the cell, while the valence electrons relax, without spin, and the atoms and the other core electrons are held. That cost less the 1s level's depth is set against its mean over eight O, or two atoms of that metal, drawn at random from the perfect cell, and the difference is added to the initial-state shift. A defect's cell is aligned with the perfect one on the levels of the half of the atoms that lie furthest from the defect. The atoms described are any hydroxyl's O, the nearest metal to any H on metal and, where electrons are trapped, the nearby metal or pair of metals whose spheres gain most s electrons in r²SCAN. Beside an H, those must also match the metals that hold the electrons in our DFT code. If that leaves no O or no metal, the most changed one is added, which is that within 4 Å whose 1s level the defect moves most, up or down. In, Ga and Zn count as bonded to O within 2.65, 2.35 and 2.5 Å, and to H within 2.45, 2.2 and 2.25, and H to O within 1.3.", "film's_making": "The film is modelled by 7 cubic, periodic and stoichiometric cells of 174 atoms, with no surface and no hydrogen of their own. A learned potential cooled each from a melt, at 10 K/ps from 1,900 to 700 K, at no pressure. 1 more of this film's cells was dropped for beginning to crystallise. r²SCAN relaxed the cells to zero pressure, though a cube keeps a shear stress of about 1 GPa, and aged them: it put a vacancy (neutral, and +2) or a proton at each O, or a hydride beside each metal atom, relaxed, undid that and relaxed again, and kept any form that was over 0.04 eV lower with no O–O or metal–metal bond. A wider search can still find lower ones. A sputtered or ALD film isn't made so, and its structure may differ.", "known_errors": "An initial-state shift can have the wrong sign beside a defect: in our first 450 or so defects, r²SCAN's hole added 0.4 to 1.0 eV at a hydroxyl, and took 0.3 to 1.0 eV from a metal with trapped electrons, 0.2 ± 0.1 from a hydride's metal and 0.1 ± 0.2 from an O beside a vacancy. Beside a charged defect that was alone, with no free carriers, the shifts would be roughly 0.2 eV higher for each positive charge and lower for each negative one, which can be 100% of them, and that isn't added. The few drawn atoms leave the zero of the shifts with a hole unsure by about 0.04 eV, or 8% of a shift of 0.5 eV. In five defects' cells, a cutoff of 600 eV or four k-points moved r²SCAN's shifts by at most 0.01 eV, or 2% of their mean size. Between gases, such shifts were within about 5% of those of PySCF with all electrons, though each metal had only two or three gases. No larger cell was tried, and no second code has repeated a film.", "lab_check": "Against hydroxyls' measured O 1s shifts in eight crystalline hydroxides and oxyhydroxides, r²SCAN's were 14% (0.16 eV) off on average, mostly too small, which passes our bar of 25%. LAK's and HSE06's were 12% off. In amorphous InGaZnO₄, ZnGa₂O₄ and ZnAl₂O₄, seven separations of O 1s from a metal's line, less the same in that metal's own oxide, were 92% (0.23 eV) off in r²SCAN, which misses that bar, though the sources themselves scatter by 0.1 to 0.3 eV. The shifts of metal–metal bonds in GaSe and InSe had the right sign and were 33% too small, but are too few for a test. No shift at a vacancy or a hydride was checked.", "series": "XPS shifts: oxygen vacancies in amorphous In–Ga–Zn oxide (In:Ga:Zn = 4:1:1)", "cell": {"name": "cell 7, site 106", "atoms_with_no_defect": "In48 Ga12 Zn12 O102", "side_Å": 13.24, "film's_density_g/cm³": 6.37}, "charge": "0", "metals_about_the_vacant_site_in_the_perfect_film": "In3", "atoms_within_4_Å_of_the_defect_or_described_below,_by_their_numbers_in_this_cell,_xyz_in_Å": "the vacant site: 0.00 0.00 0.00; In 16: -1.14 0.16 0.91; In 19: 1.05 1.62 1.19; O 72: -2.72 -0.30 -0.40; In 18: 0.04 -1.96 -1.98; O 113: -1.76 -1.56 1.89; O 156: 1.63 2.84 -0.34; O 93: 3.01 0.44 1.32; O 122: 0.48 -0.46 3.32; O 132: -0.49 2.43 -2.46; O 96: -1.39 -0.84 -3.11; O 135: -1.31 -3.21 -0.83; O 74: -2.70 1.15 2.10; O 98: 1.83 -1.23 -2.86; O 115: -0.52 3.27 1.83; In 27: -2.94 -2.36 0.38; O 79: 0.80 -3.49 1.62; In 43: -0.31 -2.41 3.11; Ga 51: 0.40 3.68 -1.41", "about_this_form": ["The film doesn't go back once this defect is undone, so its changes include a lasting rearrangement."], "atoms": [{"line": "O 1s of atom 74", "is": "the most changed O within 4 Å", "neighbours_(and_how_many_O_each_metal_has)": "Zn at 1.97 Å (5 O), Ga at 1.97 Å (4 O), In at 2.19 Å (3 O), In at 2.22 Å (6 O)", "from_the_defect_Å": 3.6, "in_the_perfect_film": "Zn at 2.02 Å (5 O), Zn at 2.03 Å (5 O), In at 2.11 Å (5 O), In at 2.26 Å (6 O)", "moved_from_there_Å": 0.86, "initial-state_shift_in_r²SCAN_eV": 0.0, "of_which_the_change_from_the_perfect_film_eV": 0.56, "shift_with_the_hole_eV": {"r²SCAN": 0.0, "LAK": -0.03, "HSE06": -0.02}}, {"line": "In 3d of atom 16", "is": "a metal with a share of the trapped electrons", "neighbours": "O at 2.07, 2.10 and 2.19 Å; nearest metal In at 2.66 Å", "from_the_defect_Å": 1.47, "in_the_perfect_film": "O at 2.09, 2.13, 2.17, 2.19, 2.21 and 2.26 Å; nearest metal Ga at 2.99 Å", "moved_from_there_Å": 0.85, "s_electrons_gained_in_r²SCAN": 0.2, "initial-state_shift_in_r²SCAN_eV": 0.41, "of_which_the_change_from_the_perfect_film_eV": 0.97, "shift_with_the_hole_eV": {"r²SCAN": -0.05, "LAK": -0.11, "HSE06": -0.07}}, {"line": "In 3d of atom 19", "is": "a metal with a share of the trapped electrons", "neighbours": "O at 2.04, 2.10, 2.29 and 2.36 Å; nearest metal In at 2.66 Å", "from_the_defect_Å": 2.27, "in_the_perfect_film": "O at 2.08, 2.09, 2.13, 2.16 and 2.22 Å; nearest metal In at 3.01 Å", "moved_from_there_Å": 0.38, "s_electrons_gained_in_r²SCAN": 0.1, "initial-state_shift_in_r²SCAN_eV": 0.5, "of_which_the_change_from_the_perfect_film_eV": 0.59, "shift_with_the_hole_eV": {"r²SCAN": 0.13, "LAK": 0.07, "HSE06": 0.11}}], "other_atoms_within_4_Å": {"columns": "the atom (and its neighbours), its distance from the defect in Å, its initial-state shift in r²SCAN, and the change in that from the perfect film, in eV", "rows": ["O 72 (In4) 2.76 -0.27 0.11", "In 18 (5 O, was 6 O) 2.79 0.18 0.36", "O 113 (In3Zn) 3.01 -0.44 0.03", "O 156 (In2Ga) 3.29 0.58 0.23", "O 93 (In3Ga) 3.32 0.08 -0.17", "O 122 (In3) 3.38 -0.66 -0.10", "O 132 (In2Ga) 3.49 -0.20 -0.36", "O 96 (In4, was In3) 3.51 0.06 0.32", "O 135 (In4) 3.57 0.06 0.32", "O 98 (In3) 3.61 -0.33 0.22", "O 115 (In2GaZn) 3.78 -0.08 0.01", "In 27 (6 O) 3.79 -0.62 -0.10", "O 79 (In3) 3.93 -0.31 0.10", "In 43 (6 O) 3.95 -0.54 -0.21", "Ga 51 (4 O) 3.96 -0.20 -0.33"]}, "initial-state_shifts_in_r²SCAN_of_the_cell's_101_O": {"mean_change_from_the_perfect_film_of_the_12_within_4_Å_eV": 0.11, "greatest_eV": {"here": 1.03, "at_the_same_sites_in_the_perfect_film": 0.93}, "number_over_+0.8_eV": {"here": 2, "at_the_same_sites_in_the_perfect_film": 1}}, "mean_seconds_for_one_hole_on_16_vCPUs,_with_the_last_two_starting_from_r²SCAN's_orbitals": {"the start in PBEsol": 328, "r²SCAN": 511, "LAK": 582, "HSE06": 2885}, "run_times": ["r²SCAN ground state, with core levels and field gradients, in VASP, 2 runs (173 to 174 atoms): 529 to 815 s each on 16 vCPUs (AMD EPYC, Intel Xeon).", "single points with a core hole in r²SCAN, then LAK, then HSE06, in VASP, 3 runs (173 atoms): 2,547 to 6,352 s each on 16 vCPUs (AMD EPYC).", "LAK ground state, with core levels and field gradients, in VASP (173 atoms): 621 s on 16 vCPUs (Intel Xeon).", "HSE06 ground state, with core levels and field gradients, in VASP (173 atoms): 3,099 s on 16 vCPUs (AMD EPYC)."]}